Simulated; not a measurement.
{"formula": "Ni0.667Co2.333V2O8", "space_group": "Cmce", "property": "random alloy", "of": {"alloy": "(Ni1-xCox)3V2O8", "x": 0.778}, "method": {"name": "r²SCAN+U (U = 2.3 eV on Co, 2.4 eV on Ni and 1 eV on V) on a special quasirandom cell of 78 atoms, at 0 K and without the entropy of mixing; the gap is HSE06's without spin–orbit coupling, from that cell's highest filled level to its lowest empty one", "program": "The DFT code, and icet 4.0 for the arrangement", "known_error": "In our tests on 44 magnetic insulators of 3d metals, HSE06 missed the measured gap, mostly an edge of absorption, by 0.7 eV on average, and was usually too wide."}, "notes": ["The gap is that of one small arrangement, whose outermost levels may lie on a few atoms, so it can differ in a larger cell.", "In our tests two codes' mixing energies differed by up to 1.3 meV per atom, which here would be 0.03 eV in the interaction parameter.", "r²SCAN+U can choose the wrong magnetic order for an end member, or give one to a crystal that really has none.", "The cell holds only 4 Ni atoms, so it is a rough stand-in for a random alloy.", "The distances are means over each shared site's 6 nearest atoms.", "Ni is spread evenly over 2 kinds of site, though real atoms may prefer one.", "The formation energy is relative to Co's fitted energy, Ni's fitted energy, V's fitted energy and O₂'s fitted energy."], "values": {"band_gap_eV": 3.26, "mixing_energy_meV_per_atom": 0.4, "interaction_parameter_eV_per_shared_site": 0.01, "formation_energy_eV_per_atom": -1.911, "net_spin_moment_μB_per_atom": 0.59, "mean_sizes_of_spin_moments_in_atomic_spheres_μB": {"Co": 2.58, "Ni": 1.68, "V": 0.1}, "density_g_per_cm3": 4.73, "volume_Å3_per_atom": 10.98, "volume_above_vegards_law_percent": 0.0, "mean_nearest_neighbour_distances_Å": {"Ni–O": 2.07, "Co–O": 2.09}}, "structure": {"cell": {"a": 6.004, "b": 11.491, "c": 8.279}, "sites": [[{"Ni": 0.222, "Co": 0.778}, "4a", 0, 0, 0], [{"Ni": 0.222, "Co": 0.778}, "8e", 0.25, 0.1328, 0.25], ["V", "8f", 0, 0.1229, 0.6186], ["O", "8f", 0, -0.0008, 0.2473], ["O", "8f", 0, 0.2502, 0.2278], ["O", "16g", 0.2309, 0.1179, 0.4994]], "relaxed_in": "r²SCAN+U", "starting_structure": "one between the relaxed Ni3V2O8 and Co3V2O8, both begun in the structure of Ni3V2O8, which is a measured one from the Crystallography Open Database"}, "ground_state": {"method": "r²SCAN+U", "program": "dft", "energy_above_hull_meV_per_atom": 0}, "notes_on_the_results": {"notes": ["The cell's spins were started in the ferromagnetic order that was found for Co3V2O8, but any on Ni as they lie in Ni3V2O8, with its ions' orbitals filled as in the end members. No other start was tried, so a lower state may exist, and a real alloy's spins may be disordered. The mixing energy is taken from each end member's own lowest state, which for Ni3V2O8 is ferrimagnetic.", "Of its spins, 1 of the 4 on Ni ended against the net moment, and none had turned over.", "The structure is the supercell's average, in Ni3V2O8's symmetry, and the atoms lie up to 0.03 Å from its sites. A learned potential took the relaxation's first steps, and DFT finished it."]}, "run_times": {"this_property": ["The learned potential PET-OMat, first guess at the structure, which DFT may not use, 2 runs (26 atoms): 10 to 14 s each on 4 vCPUs (AMD EPYC).", "r²SCAN+U single point, 11 runs (26 atoms): from 9 s (45 k-points, light settings) to 3.4 min (160 k-points, spin-polarised) on 4 vCPUs, summing to 8.0 min.", "r²SCAN+U single point, 15 runs (spin-polarised, light settings): from 10 s (26 atoms, 45 k-points) to 37 s (52 atoms, 24 k-points) on 16 vCPUs, summing to 5.0 min.", "r²SCAN+U relaxation (26 atoms, 45 k-points, spin-polarised, 6 steps): 1.9 min on 4 vCPUs (AMD EPYC 7R43).", "r²SCAN+U single point with band energies (26 atoms, 160 k-points, bands at 64 k-points, spin-polarised): 2.6 min on 4 vCPUs (Intel Xeon Platinum 8259CL).", "r²SCAN+U single point with band energies, 2 runs (26 atoms, 160 k-points, spin-polarised): 17 s (bands at 27 k-points) and 31 s (bands at 17 k-points) on 16 vCPUs.", "r²SCAN+U single point, 5 runs (26 atoms): from 16 s (40 k-points, light settings) to 50 s (45 k-points, spin-polarised) on 4 vCPUs (AMD EPYC), summing to 2.3 min.", "r²SCAN+U single point, 25 runs (spin-polarised): from 10 s (26 atoms, 40 k-points, light settings) to 6.2 min (78 atoms, 48 k-points) on 16 vCPUs (AMD EPYC), summing to 14 min.", "r²SCAN+U search for the lowest filling of the orbitals, 3 runs (26 atoms, 12 k-points, spin-polarised, light settings): 49 s to 9.7 min each on 4 vCPUs (AMD EPYC), summing to 17 min.", "r²SCAN+U relaxation, 8 runs (spin-polarised): from 22 s (26 atoms, 45 k-points, 5 steps) to 6.0 min (78 atoms, 3×3×3 k-mesh, 5 steps) on 16 vCPUs (AMD EPYC), summing to 16 min.", "r²SCAN+U single point with band energies, 4 runs (spin-polarised): from 31 s (26 atoms, 144 k-points, bands at 20 k-points) to 8.5 min (78 atoms, 48 k-points, bands at 39 k-points) on 16 vCPUs (AMD EPYC), summing to 17 min.", "The learned potential PET-OMat, relaxations of the shaken end members, with the choice of their supercell (78 atoms): 41 s on 4 vCPUs (AMD EPYC).", "icet and the learned potential PET-OMat, search for a special quasirandom structure, and its relaxation to start DFT from (78 atoms): 32 s on 4 vCPUs (AMD EPYC).", "HSE06 single point with band energies (78 atoms, 8 k-points, bands at 2 k-points, spin-polarised): 6.7 min on 32 vCPUs (AMD EPYC).", "Together these used 20 vCPU-hours.", "Its runs, timed or not, include those on its pure end members."]}}